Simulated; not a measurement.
{"formula": "BaLaCu2Ge2", "space_group": "P-3m1", "property": "optical response and colour of a metal", "method": {"name": "r²SCAN", "program": "dft", "known_error": "In our tests on 21 metals, its reflectance near 633 nm missed the measured one by 4 percentage points in the median, but by 19 to 28 in copper, TiN and AuAl₂, and in an earlier test by 38 in VN."}, "notes": ["The spectrum is that of independent particles, without local fields or spin–orbit coupling. The free electrons' damping isn't calculated, but taken as 0.1 eV. The transitions between bands are smeared by 0.1 eV, and their lifetimes, which would smooth peaks and dips, are left out.", "A reflectance is a flat surface's at normal incidence, and the colour is that of its mirror reflection in daylight. They and ε are means over polarisations. The film is free-standing and has that mean ε, and the sunlight is AM1.5G. The sphere is far smaller than the wavelength, and a value for a range is a mean over photon energy. The dip is the lowest clear local minimum from 390 to 750 nm, and its place is only rough.", "r²SCAN puts the filled d bands of Cu too high, so any transitions from them begin too low, in a true metal by some tenths of an eV. r²SCAN misplaces the f levels of La, so the transitions from or to them are unreliable.", "The lowest plasmon is taken as the first energy at which ε₁ rises through zero with an ε₂ under 2, or under 5 if that zero is sharp. The strongest peak of energy loss can lie far higher. Over 8 eV ε₁ often grazes zero, so the plasmon can be many eV wide, and another zero could have counted. Its energy hasn't been tested against measurement."], "values": {"unscreened_plasma_energy_of_free_electrons_eV": 3.23, "least_unscreened_plasma_energy_over_polarisations_eV": 1.04, "polarisation_of_plasmon_and_onset": "across c", "lowest_plasmon_eV": 11.79, "interband_onset_eV": null, "reflectance_percent": {"450 nm": 32, "550 nm": 32, "633 nm": 53, "650 nm": 56}, "permittivity_at_633_nm": {"ε1": -2.7, "ε2": 8.3}, "dip_in_reflectance": {"wavelength_nm": 520, "reflectance_percent": 26}, "interband_ε2": {"0.5 eV": 24, "0.75 eV": 31, "1 eV": 29, "1.25 eV": 25, "1.5 eV": 17, "2 eV": 7.7, "3 eV": 9.0, "5 eV": 7.5}, "plasmonic_quality_−ε1/ε2_at_633_nm": 0.33, "colour_CIELAB": {"L*": 67, "a*": 18, "b*": 7, "C*": 19}, "sunlight_absorbed_by_an_opaque_piece_percent": 49, "daylight_through_a_10_nm_film_percent": 53, "width_of_hyperbolic_range_eV": 0.07, "absorption_of_a_small_sphere_in_water_um2_per_um3": {"400 to 700 nm": 23, "700 to 1350 nm": 5.6}, "mean_interband_ε2_from_800_to_2500_nm": 26}, "structure": {"cell": {"a": 4.274, "c": 9.123}, "sites": [["Ba", "1a", 0, 0, 0], ["La", "1b", 0, 0, 0.5], ["Cu", "2d", "1/3", "2/3", 0.2714], ["Ge", "2d", "1/3", "2/3", 0.7284]], "relaxed_in": "r²SCAN", "starting_structure": "a calculated one from the Alexandria database"}, "ground_state": {"method": "r²SCAN", "program": "dft", "energy_above_hull_meV_per_atom": 24, "magnetic_order": "none"}, "notes_on_the_results": {"notes": ["The free electrons' plasma energy is 3.23 eV (3.9 across c and 1.0 along c). The plasmon is given for light polarised across c, where the crystal conducts best. That polarisation's ε₁ first rises through zero at 2.28 eV, but with an ε₂ of 4.2 that is too damped to count as a plasmon. With such a loss a zero counts only if its width is under a fifth of its energy, and this one's width is 0.49 eV. The lowest zero that is sharp, or has little loss, is the plasmon at 11.79 eV.", "Up to 8 eV, the mean ε₂ of the transitions between bands has local peaks of 32 at 0.7 eV and 9.9 at 3.3 eV. For light polarised across c, the ε₂ of the transitions between bands is already over 1 at 0.3 eV, the lowest energy that is looked at, so no onset is given. A clear window, in which it stays under 1 just above the plasmon, is looked for only where the plasmon lies under 5 eV.", "At 633 nm, by axis, ε is −5.1 + 6.2i across c and 2.0 + 13i along c. Depending on the polarisation, it reflects 58% across c and 43% along c, a contrast of 15 points.", "Between 0.5 and 5 eV, a small sphere of it in water absorbs with its most prominent peak at 2.14 eV, where its cross-section for each volume is 35 μm² per μm³ and ε is −2.3 + 4.8i for the polarisation that absorbs most. By 5 eV that cross-section has risen further, to 57. The sphere's plasmon needs ε₁ near −3.5 and a small ε₂.", "From 0.32 eV to 0.39 eV the crystal is hyperbolic: ε₁ is negative for one polarisation and positive for another, and in both larger in size than ε₂. The loss matters least at 0.38 eV, where ε is −55 + 50i across c and 15 + 14i along c. Its lower end is set by the positive ε₁, and just beyond it ε is 14 + 14i along c. Its upper end is set by the negative ε₁, and just beyond it ε is −46 + 47i across c."]}, "run_times": {"this_property": ["r²SCAN single point with independent-particle optics (6 atoms, 500 k-points, 102 bands, k·p interpolation between the k-points): 62 s on 4 vCPUs (AMD EPYC)."]}}